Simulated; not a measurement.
{"formula": "Bi2AuF12", "space_group": "P-1", "property": "refractive index and optical absorption", "method": {"name": "r²SCAN+rVV10 by independent particles, moved to HSE06's gap, without excitons, local fields, phonons or spin–orbit coupling", "program": "dft", "known_error": "We have no test on magnets, and in our tests on 54 other crystals with direct gaps over 1.2 eV, it missed the refractive index measured below the gap by 3% on average."}, "notes": ["The onsets share the error of HSE06's gap. We have no test on such magnets, and in our tests on 44 magnetic insulators of 3d metals HSE06 missed the measured gap by 0.7 eV on average.", "The remaining notes are on the crystal's structure and ground state.", "Without a U, the gap in r²SCAN+rVV10 of a compound with moments on an open d shell can be several times too narrow.", "With spin–orbit coupling a gap in r²SCAN+rVV10 is usually too narrow, so it needn't be nearer the real one than the gap without.", "r²SCAN+rVV10 can choose the wrong magnetic order, or give one to a crystal that really has none."], "caution": "Some of these results are doubtful; see the notes after them.", "structure": {"cell": {"a": 5.03, "b": 5.35, "c": 8.632, "alpha": 79.04, "beta": 90.68, "gamma": 72.26}, "sites": [["Bi", "2i", 0.2401, 0.5388, 0.7165], ["Au", "1a", 0, 0, 0], ["F", "2i", 0.1764, 0.3076, 0.933], ["F", "2i", 0.1412, 0.2727, 0.6159], ["F", "2i", 0.1502, 0.2304, 0.2805], ["F", "2i", 0.3148, 0.7701, 0.875], ["F", "2i", 0.3471, 0.7597, 0.5339], ["F", "2i", 0.3637, 0.6853, 0.2197]], "relaxed_in": "r²SCAN+rVV10", "starting_structure": "a guess, made by putting other elements into another crystal's structure, and relaxing or resizing it with learned potentials"}, "values": {"refractive_index_at_long_wavelengths": 1.81, "electronic_permittivity": 3.27, "refractive_index_at_589_nm": 2.03, "refractive_index_at_589_nm_by_polarisation": {"at 12° from c": 1.9, "at 12° from a": 1.99, "nearly perpendicular to the ac plane": 2.19}, "birefringence_at_long_wavelengths": 0.124, "birefringence_at_589_nm": 0.298, "abbe_number": null, "onset_of_direct_absorption_at_1_per_μm_eV": 2.25, "onset_above_band_gap_eV": 0.19, "onset_of_direct_absorption_at_10_per_μm_eV": 2.31, "direct_absorption_at_589_nm_per_μm": 0.032, "efficiency_of_an_ideal_solar_cell_0.5_μm_thick_by_direct_absorption_percent": 15.9}, "ground_state": {"method": "r²SCAN+rVV10", "program": "dft", "energy_above_hull_meV_per_atom": 78, "magnetic_order": "antiferromagnetic"}, "notes_on_the_results": {"notes": ["Every transition is moved up by 1.07 eV, which makes the least direct gap 2.08 eV, as in HSE06. The band gap in HSE06 is 2.06 eV, and without phonons nothing is absorbed between the two.", "The transition across r²SCAN+rVV10's least direct gap is forbidden or nearly so: its Kane energy 2|p|²/m is under 0.01 eV. No transition at that point up to 3.0 eV higher has a mean Kane energy of 1 eV.", "Some polarisation reaches 1 per μm at 2.23 eV, and at 2.62 eV all of them do, a spread of 0.39 eV. The first polarisation lies at 37° from b and the last at 37° from c, 62° apart.", "Up to 9 eV, the mean ε₂, smoothed by 0.1 eV, has peaks of 1.2 at 2.4 eV, 1.9 at 3.0 eV, 2.0 at 5.7 eV and 2.4 at 7.7 eV.", "Light of 589 nm lies above the direct gap, so the index there is the real part of a complex one, which we haven't tested and which can change fast with the wavelength. The mean index rises by 0.0078 from 656 to 486 nm, for an Abbe number of 132.8, which doesn't count, since the crystal absorbs at or near those wavelengths.", "Sunlight (AM1.5G) offers 13.3 mA/cm² above the band gap of 2.06 eV, of which a film 500 nm thick on a mirror, with no reflection at its front, absorbs 9.9. With only the radiative loss of a perfect absorber with that gap, a film's efficiency would be 15.9%. That is as uncertain as the absorption near the edge.", "The shift exceeds the gap that it corrects, so the strength of the absorption near the edge is uncertain. Where that absorption is strong, the index is uncertain too, even at long wavelengths. In a magnet one shift for all transitions is crude, and those within an ion's own shell, which colour many such crystals, are missing. Local fields would lower the index and the absorption most for light polarised perpendicular to its chains. If p, d or f levels of Bi and Au form a band edge, spin–orbit coupling mixes them, which can brighten a weak or forbidden transition, though not one that parity forbids, and can shrink the spread between polarisations.", "Spin–orbit coupling, which is left out, narrows the band gap by an estimated 0.15 eV, and may move the onsets by as much. The absorption at 589 nm could then be much stronger.", "The remaining notes are on the crystal's structure and ground state.", "The ground state's band edges weren't searched for again with spin–orbit coupling, so its gap with that may be too wide."]}, "run_times": {"this_property": ["HSE06 single point with band energies (30 atoms, 18 k-points, bands at 6 k-points, spin-polarised): 60 s on 16 vCPUs (AMD EPYC).", "r²SCAN+rVV10 single point with independent-particle optics (30 atoms, 96 k-points, 48-point k-mesh for the optics, 225 bands, k·p interpolation between the k-points, spin-polarised): 1.9 min on 16 vCPUs (AMD EPYC).", "r²SCAN+rVV10 single point with independent-particle optics (30 atoms, 96 k-points, 1 k-point for the optics, 39 empty bands, spin-polarised): 70 s on 16 vCPUs (AMD EPYC).", "Together these used 66 vCPU-minutes."]}}